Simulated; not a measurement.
{"formula": "CrMn2GeN", "space_group": "I4/mcm", "property": "magnetic ground state among collinear orders", "method": {"name": "r²SCAN", "program": "dft", "known_error": "On metals of V to Ni other than oxides and halides in our tests, it told rightly whether a magnet has a net moment or is an antiferromagnet in 82 of 96, made strong magnets' net moments 14% too large on average, and gave moments to 13 of 22 that have no magnetic order. Its competing phases and elements may have used any of our builds. Put on one zero, their energies agreed within 0.13 meV per atom in nine of ten, but about one magnetic run in fifty ended in another state."}, "notes": ["The moments are spins alone, and a site's is that within a sphere whose radius is about 0.4 of its atom's shortest bond.", "Plain r²SCAN's moments in the antiferromagnetic metals that we tested were about right where the measured ones are large, but 1 to 2 μB too high where those are about 2 μB or less. Plain r²SCAN also gives moments, small or large, to many metals that have no magnetic order.", "r²SCAN's large moments on Mn made several metals' volumes over 5% too large in our tests."], "caution": "Some of these results are doubtful; see the notes after them.", "values": {"magnetic_order": "antiferromagnetic", "kind_of_order_is_decided_in_this_method": true, "net_moment_μB_per_formula_unit": 0.0, "site_moments_μB": {"Cr": [2.57, -2.57], "Mn": [3.21, -3.21], "Ge": [0.16, -0.16, 0.05, -0.05]}, "list_of_orders": [{"order": "the ground state's order (spins opposed in all of the Mn–Mn pairs at 2.83 Å, half of the Cr–Mn pairs at 2.86 Å, none of the Cr–Cr pairs at 3.95 Å, none of the Mn–Mn pairs at 4.00 Å and all of the Cr–Cr pairs at 4.08 Å)", "energy_meV_per_magnetic_atom": -274}, {"order": "spins opposed in all of the Mn–Mn pairs at 2.83 Å, half of the Cr–Mn pairs at 2.86 Å, all of the Cr–Cr pairs at 3.95 Å, none of the Mn–Mn pairs at 4.00 Å and all of the Cr–Cr pairs at 4.08 Å", "energy_meV_per_magnetic_atom": -233}, {"order": "Cr opposed to Mn (spins opposed in none of the Mn–Mn pairs at 2.83 Å, all of the Cr–Mn pairs at 2.86 Å, none of the Cr–Cr pairs at 3.95 Å, none of the Mn–Mn pairs at 4.00 Å and none of the Cr–Cr pairs at 4.08 Å)", "energy_meV_per_magnetic_atom": -232}, {"order": "spins opposed in half of the Mn–Mn pairs at 2.83 Å, half of the Cr–Mn pairs at 2.86 Å, all of the Cr–Cr pairs at 3.95 Å, all of the Mn–Mn pairs at 4.00 Å and all of the Cr–Cr pairs at 4.08 Å", "energy_meV_per_magnetic_atom": -183}, {"order": "parallel spins", "energy_meV_per_magnetic_atom": 0}]}, "structure": {"cell": {"a": 5.583, "c": 8.167}, "sites": [["Cr", "4a", 0, 0, 0.25], ["Mn", "8h", 0.2091, 0.7091, 0], ["Ge", "4b", 0, 0.5, 0.25], ["N", "4c", 0, 0, 0]], "relaxed_in": "r²SCAN", "starting_structure": "a calculated one, made by putting other elements into a structure from the Materials Project or the Crystallography Open Database and relaxing it with the learned potential PET-OMat"}, "ground_state": {"method": "r²SCAN", "program": "dft", "energy_above_hull_meV_per_atom": 72}, "notes_on_the_results": {"notes": ["By their coarse meshes of k-points, the list's energies can be several meV off.", "Spins are opposed in all of the Mn–Mn pairs at 2.83 Å and in half of the Cr–Mn pairs at 2.86 Å. The pairs that N bridges at over 140° are Mn–N–Mn at 4.00 Å (180°), all parallel; and Cr–N–Cr at 4.08 Å (180°), all opposed.", "This is the lowest state found from 35 collinear starts. The list's distances and energies, per Cr or Mn atom, are from rougher runs with fewer k-points, on one structure close to the final one. With the two compared states relaxed and with the full k-points, this state lies 264 meV per Cr or Mn atom below parallel spins. The list leaves out further states, from −226 up.", "In its magnetic order, a distortion shifts atoms by up to 0.09 Å, which is averaged out in the structure that is given."]}}